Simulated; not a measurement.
{"material": "amorphous Co₆₄B₂₆Ta₁₀", "nominal_atomic_percent": {"B": 26.0, "Co": 64.0, "Ta": 10.0}, "how_its_cells_were_made": "The learned potential PET-OMat-S 1.0 cooled 4 melts of about 100 atoms (starting temperature 3200 to 4000 K) at 88 to 110 K/ps, with its pressure corrected to DFT's, to 45% of their starting temperature, and then to 300 K in a few ps. VASP, in r²SCAN at one k-point, with collinear spin from a ferromagnetic start, then relaxed each glass's atoms and volume at 0 K. So fast a quench leaves more disorder than a real glass has, and the composition may really crystallise or unmix.", "cell": "Number 2 of 4. One cell's values scatter about the glass's.", "atoms_in_the_cell": {"B": 26, "Co": 64, "Ta": 10}, "structure": {"method": "A learned potential's quench, relaxed in r²SCAN by VASP.", "cubic_cell_side_angstrom": 10.024, "positions_angstrom": {"B": [[5.8, 3.3, 5.71], [6.83, 3.53, 1.84], [3.42, 4.45, 6.74], [3.21, 3.33, 3.99], [1.8, 1.26, 2.66], [6.91, 9.35, 1.41], [9.01, 7.11, 5.03], [6.65, 5.19, 6.11], [6.85, 8.66, 6.26], [8.49, 0.24, 0.87], [7.41, 2.39, 3.07], [8.9, 6.63, 8.74], [4.87, 8.47, 6.39], [3.76, 6.43, 4.39], [4.76, 5.94, 1.37], [7.46, 1.54, 7.77], [1.44, 2.38, 1.34], [1.71, 8.6, 4.7], [0.54, 4.71, 6.16], [9.43, 7.24, 0.23], [3.73, 5.34, 8.29], [4.08, 7.3, 0.45], [7.34, 8.43, 2.95], [9.15, 0.77, 4.67], [9.97, 5.99, 7.46], [3.92, 2.51, 0.22]], "Co": [[5.27, 3.05, 3.61], [2.49, 9.31, 2.9], [0.09, 3.67, 0.69], [3.28, 2.78, 2.11], [7.29, 4.02, 4.46], [9.63, 3.27, 5.02], [3.56, 3.27, 8.45], [9.27, 1.64, 6.52], [1.56, 2.94, 6.87], [3.82, 2.76, 5.74], [0.97, 6.88, 5.84], [8.06, 8.86, 4.72], [4.93, 9.15, 0.74], [6.16, 5.25, 2.8], [5.43, 2.03, 7.31], [0.13, 5.43, 4.13], [9.18, 1.47, 9.12], [5.31, 4.54, 7.37], [1.37, 3.98, 2.89], [5.97, 9.83, 7.51], [6.99, 0.55, 9.6], [4.44, 0.33, 5.73], [8.23, 2.24, 1.11], [0.55, 5.83, 9.5], [0.24, 9.91, 3.29], [5.57, 9.4, 3.27], [2.77, 6.95, 9.0], [8.64, 5.36, 5.96], [7.47, 3.34, 6.83], [0.13, 7.77, 3.59], [5.04, 4.01, 1.1], [3.86, 1.06, 3.63], [9.89, 2.11, 2.88], [4.09, 7.48, 2.47], [7.41, 5.42, 8.12], [2.52, 8.84, 6.76], [9.46, 9.12, 9.36], [4.43, 8.41, 8.51], [0.16, 9.21, 5.85], [8.29, 9.75, 7.42], [4.51, 0.91, 9.21], [3.74, 8.4, 4.68], [7.9, 0.45, 2.89], [0.8, 7.84, 8.06], [5.24, 5.99, 9.46], [5.98, 7.03, 7.23], [3.08, 1.09, 7.39], [3.66, 6.59, 6.49], [8.17, 6.55, 3.23], [3.07, 0.67, 1.08], [0.61, 0.41, 0.97], [3.68, 5.03, 2.9], [8.73, 4.15, 2.71], [1.68, 2.07, 9.36], [8.51, 7.49, 6.93], [0.18, 5.95, 1.84], [4.88, 4.93, 5.02], [1.84, 5.25, 7.6], [2.34, 4.79, 5.11], [2.07, 6.76, 3.46], [2.34, 9.52, 9.2], [6.37, 7.34, 1.58], [8.85, 8.43, 1.63], [0.83, 0.47, 7.74]], "Ta": [[9.56, 3.81, 8.24], [7.1, 8.01, 9.32], [5.67, 1.45, 1.63], [7.89, 5.42, 0.66], [1.61, 1.22, 5.08], [2.56, 4.66, 0.41], [6.07, 7.13, 4.62], [1.64, 7.89, 1.02], [6.5, 3.2, 9.29], [6.88, 1.25, 5.18]]}}, "density": {"method": "The volume that VASP's r²SCAN gave after the learned potential's quench.", "known_error": "Against 31 measured amorphous metals it was 3% high on average, and its root-mean-square error in a change was 9%.", "g_per_cm3": 9.67}}